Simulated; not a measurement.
{"formula": "Lu4Hf3O12", "space_group": "P-1", "property": "quasiparticle band gap", "method": {"name": "G₀W₀ from r²SCAN, without phonons or spin–orbit coupling, but for the values that name the coupling", "program": "dft", "known_error": "In our tests on 47 oxides of early transition metals, G₀W₀ from r²SCAN was nearly always too wide: by 0.3 eV on average against ten band gaps, and by 1.2 against 37 edges of absorption. With Ti, V or Cr that is probably partly because our basis is incomplete."}, "notes": ["Lu's filled 4f level can mix into an oxide's valence top, and where it does the gap may be too narrow. In our one test against measurement of a gap from such a level, G₀W₀ from HSE06 made YbSe's about 1 eV too narrow.", "For the gap with spin–orbit coupling, each band edge is moved as the coupling moves it in r²SCAN.", "r²SCAN puts lutetium's filled 4f level too high, so the change that the coupling makes there may be far too large.", "Excitons absorb light below this gap: by some tens of meV in a covalent semiconductor, by up to several tenths of an eV in an oxide, and by 1 to 4 eV where molecular ions or separate groups, such as NO₂⁻ or VO₄³⁻, hold them.", "The DFT code gives the quasiparticle levels, and our own scripts extrapolate them in plane waves and k-points and interpolate them onto a denser mesh of k-points.", "Coordinates of k are in the reciprocal axes of the conventional cell."], "caution": "Some of these results are doubtful; see the notes after them.", "values": {"band_gap_eV": 6.75, "gap_type": "indirect, but nearly direct", "valence_top_at": "near k = (0, 0.33, −0.33)", "conduction_bottom_at": "Γ", "least_direct_gap_eV": 6.83, "least_direct_gap_at": "Γ", "numerical_error_eV": 0.08, "quasiparticle_weight_at_valence_top": 0.78, "quasiparticle_weight_at_conduction_bottom": 0.84, "gap_between_the_same_states_in_r²SCAN_eV": 5.07, "gap_between_the_same_states_with_bare_exchange_eV": 15.8, "band_gap_with_spin_orbit_eV": 6.59, "gap_type_with_spin_orbit": "indirect", "least_direct_gap_with_spin_orbit_eV": 6.68}, "structure": {"cell": {"a": 6.237, "b": 6.259, "c": 6.438, "alpha": 99.86, "beta": 98.75, "gamma": 99.48}, "sites": [["Lu", "2i", 0.3063, 0.1349, 0.6112], ["Lu", "2i", 0.3882, 0.6986, 0.8662], ["Hf", "1a", 0, 0, 0], ["Hf", "2i", 0.1509, 0.6039, 0.3291], ["O", "2i", 0.0284, 0.6771, 0.8864], ["O", "2i", 0.0822, 0.9185, 0.3075], ["O", "2i", 0.1721, 0.4267, 0.5736], ["O", "2i", 0.3157, 0.0699, 0.941], ["O", "2i", 0.4142, 0.5812, 0.1787], ["O", "2i", 0.4149, 0.8116, 0.5681]], "relaxed_in": "r²SCAN", "starting_structure": "a guess, made by putting other elements into another crystal's structure, and relaxing or resizing it with learned potentials"}, "ground_state": {"method": "r²SCAN", "program": "dft", "energy_above_hull_meV_per_atom": 0, "band_gap_eV": 5.04, "band_gap_with_spin_orbit_eV": 4.89, "magnetic_order": "none"}, "notes_on_the_results": {"notes": ["In r²SCAN the valence-band top is at Γ, where G₀W₀'s band is too near its own top to tell which is higher.", "On 24 k-points, with the screening and the empty bands cut off at 100 eV, G₀W₀'s gap is an unconverged 6.55 eV. Extrapolating the mesh, from 8 and 24 points, changes that by 0.00 eV. Extrapolating the basis, by runs with harder PAW files and cutoffs of up to 260 eV on a coarser mesh, and by a remainder that is fitted to higher cutoffs in small cells, changes it by +0.20 eV. The numerical error is about ±0.08 eV, mostly from the basis."]}, "run_times": {"this_property": ["G₀W₀@r²SCAN quasiparticle energies with their ground state, 4 runs (19 atoms): from 18 s (2 k-points, 670 bands, 100 eV screening cutoff) to 84 s (2 k-points, 1,280 bands, 165 eV screening cutoff) on 4 vCPUs (AMD EPYC), summing to 3.2 min.", "G₀W₀@r²SCAN quasiparticle energies with their ground state, 2 runs (19 atoms): 63 s (2 k-points, 2,409 bands, 260 eV screening cutoff) and 66 s (24 k-points, 670 bands, 100 eV screening cutoff) on 16 vCPUs (AMD EPYC).", "r²SCAN single point with band energies (19 atoms, 48 k-points, bands at 12 k-points): 25 s on 4 vCPUs (AMD EPYC).", "r²SCAN+SOC single point with band energies (19 atoms, 48 k-points, with a search for the band edges over many further k-points): 31 s on 16 vCPUs (AMD EPYC).", "Together these used 57 vCPU-minutes."]}}